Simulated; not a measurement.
{"material": "amorphous ZnSnO₃", "defect": "interstitial O", "method": "These results are calculated by density functional theory, in the hybrid HSE06 unless a key names another functional. The film is modelled by 6 periodic cells, with no surface, which were chosen from 8 for a low energy and a wide gap. First the learned potential PET-MAD-S 1.6 quenched them from the melt at about 60 K/ps, with springs to keep hot anions from pairing. r²SCAN then aged each by keeping whichever of over 100 local disturbances lowered it, and r²SCAN+rVV10 relaxed it to zero stress. Plain r²SCAN then relaxed its atoms once more. Each site is a random hollow of a cell. The film only relaxes about the defect, and isn't melted or annealed with it. The search can move the defect by a bond or more, and to another place at each charge. Our plane-wave PAW DFT code relaxed each charge at fixed volume and spin, first in r²SCAN (500 eV) from distorted starts and from the neighbouring charges' structures, and then in HSE06 (450 eV) from the best of those, at the k-point (¼, ¼, ¼), with Γ too for the band edges. Spin–orbit coupling and zero-point motion are left out. Charged cells have Kumagai and Oba's correction, and vertical levels that of Gake et al., both in our own code, with the film's dielectric constants from perturbation theory in r²SCAN, at Γ in one to three of its cells.", "known_error": "In our tests, mostly on vacancies, H and main-group guests in oxides and nitrides, a site's thermodynamic level in HSE06 moved by 0.05 eV in VASP at the same structures (root mean square), by 0.2 in a cell four times as large, and by 0.2 with 60% more starts, which moved a mean of six sites by 0.1. Most hardly moved, and a few by 1 eV or more. Those starts moved HSE06's vertical levels by 0.4 eV, and formation energies in both HSE06 and r²SCAN by 0.2, apart from two sites in Si₃N₄. Where we compared them, HSE06's gaps of such cells lay from about 1.5 eV under measured ones (SiO₂ and AlN) to about 1 over (Nb₂O₅), so whether a level near an edge is in a real film's gap isn't settled.", "check_against_measurements": "In HSE06, eleven vertical levels in amorphous oxides were 0.9 eV from measured absorption, photoemission and detrapping energies (root mean square), which misses our bar of 0.6, though an absorption also has the attraction that these leave out. The error in a change was 1.2 eV, against 2.1 for predicting none. HSE06's thermodynamic levels in two silicate glasses failed against redox potentials in melts: under 80% of pairs were in order, and changes were worse than predicting none. A melt compensates each charge and these cells don't, and the errors follow the defect's charge, by about 1 eV for each unit.", "definitions": "A level is the Fermi level at which two relaxed charges are equal in energy, whatever barrier lies between them. A vertical level keeps the atoms of its first charge, and has no attraction between electron and hole. Each method's edges are its own highest filled and lowest empty levels of the same cell with nothing added. They can be tail states, and they and the film's own traps can lie on the miscoordinated atoms that a fast quench leaves. U is the level at which a charge gains an electron less that at which it loses one. It is given only at sites where every carrier is on or beside the defect, so its mean needn't be the difference of the mean levels. A carrier counts as spread if under about half of it lies in a sphere of 15 atoms' volume. So small a cell can't hold a shallow, hydrogen-like state. A state with no unpaired electron is spin-restricted. Each method has its own state of each charge, which is the lowest that it found, except that one with a spread carrier has to be 0.7 eV lower to count, and one with a carrier trapped elsewhere 0.5 eV. Charges that weren't tried can be lower, as the film itself can trap further carriers. A bond is any contact within 0.45 Å of the covalent radii's sum that no third atom bridges at over 80°. Formation energies have the Fermi level at the method's own valence edge, and exchange atoms with O₂ molecules. They leave out what the glass itself gained, where undoing the defect shows a gain. An atom's spin or share is that in its Voronoi cell.", "charges_tried": ["+1", "0", "−1", "−2"], "site": "4 of 6", "place_angstrom": [7.04, 4.4, 2.08], "the_host_cells_atoms_by_number_of_bonds_in_r2scan": {"O": {"2": 1, "3": 41, "4": 21}, "Sn": {"5": 6, "6": 15}, "Zn": {"3": 2, "4": 13, "5": 5, "6": 1}}, "structure_before_relaxing_made_from_the_r2scan_host": {"lattice_angstrom": [[10.878, 0.006, -0.156], [0.005, 10.866, -0.196], [-0.155, -0.196, 11.021]], "positions_angstrom": {"O1": [0.79, 6.66, 10.83], "O2": [1.73, 5.79, 3.19], "O3": [7.21, 0.14, 10.57], "O4": [5.81, 7.88, 1.13], "O5": [3.27, 4.72, 0.95], "O6": [8.1, 3.41, 1.06], "O7": [7.41, 4.2, 3.84], "O8": [0.83, 9.95, 6.44], "O9": [6.06, 5.36, 0.5], "O10": [10.7, 8.04, 2.7], "O11": [5.82, 1.5, 4.81], "O12": [10.4, 9.46, -0.04], "O13": [7.5, 3.48, 9.47], "O14": [6.75, 4.44, 6.76], "O15": [9.87, 5.52, 4.72], "O16": [2.96, 7.8, 2.01], "O17": [8.99, 9.56, 7.73], "O18": [9.81, 4.6, 7.81], "O19": [7.84, 8.43, 10.53], "O20": [10.19, 10.76, 4.23], "O21": [3.3, 8.38, 7.54], "O22": [1.54, 9.89, 9.2], "O23": [3.86, 0.44, 8.86], "O24": [8.97, 5.85, 9.97], "O25": [3.76, -0.02, 6.11], "O26": [9.73, 0.83, 9.32], "O27": [2.49, 2.2, 0.4], "O28": [3.95, 6.12, 5.53], "O29": [7.35, 7.23, 4.54], "O30": [10.14, 4.3, 2.32], "O31": [4.91, 6.12, 2.88], "O32": [1.84, 1.92, 5.36], "O33": [6.5, 1.12, 7.86], "O34": [8.63, 6.58, 1.6], "O35": [1.5, 3.01, 2.9], "O36": [5.41, 2.82, 1.73], "O37": [4.01, 3.56, 3.97], "O38": [3.8, 2.98, 6.84], "O39": [7.75, 9.29, 2.17], "O40": [5.23, 10.65, 1.62], "O41": [3.5, 1.09, 3.16], "O42": [1.72, 4.1, 8.83], "O43": [4.67, 3.0, 9.84], "O44": [4.52, 8.79, 3.88], "O45": [7.25, 10.03, 5.17], "O46": [1.22, 1.34, 7.93], "O47": [6.4, 6.35, 9.11], "O48": [6.02, 8.67, 7.16], "O49": [8.35, 6.66, 7.02], "O50": [9.0, 1.54, 6.76], "O51": [5.23, 9.17, 9.79], "O52": [10.28, 2.73, 4.35], "O53": [3.89, 5.8, 8.02], "O54": [3.52, 7.13, 10.26], "O55": [10.76, 1.19, 1.8], "O56": [1.66, 10.2, 3.4], "O57": [9.75, 8.15, 5.33], "O58": [1.45, 4.71, 5.99], "O59": [1.88, 7.72, 5.15], "O60": [2.55, 10.08, 0.68], "O61": [0.76, 6.72, 7.92], "O62": [7.9, 1.26, 2.95], "O63": [10.71, 3.93, 10.73], "Sn64": [6.34, 3.48, 0.01], "Sn65": [9.3, 4.96, 0.64], "Sn66": [7.91, 8.45, 6.25], "Sn67": [0.55, 4.47, 4.11], "Sn68": [7.85, 5.16, 8.32], "Sn69": [3.32, 6.93, 3.86], "Sn70": [8.88, 9.98, 9.74], "Sn71": [2.45, 6.61, 6.84], "Sn72": [6.51, 9.68, 0.46], "Sn73": [4.84, 7.52, 8.68], "Sn74": [3.37, 2.98, 2.11], "Sn75": [4.36, 6.45, 0.9], "Sn76": [10.35, 0.28, 7.44], "Sn77": [3.89, 1.79, 5.08], "Sn78": [1.74, 3.07, 7.1], "Sn79": [3.5, 9.91, 2.43], "Sn80": [8.72, 3.0, 3.04], "Sn81": [0.16, 5.34, 9.41], "Sn82": [0.42, 9.03, 4.6], "Sn83": [2.56, 10.3, 7.49], "Sn84": [0.66, 1.23, 3.84], "Zn85": [7.7, 5.4, 5.32], "Zn86": [4.86, 2.05, 8.22], "Zn87": [1.83, 8.23, 10.15], "Zn88": [8.21, 1.94, 8.58], "Zn89": [8.4, 10.45, 3.55], "Zn90": [10.22, 6.28, 6.47], "Zn91": [2.9, 3.63, 10.24], "Zn92": [9.32, 8.44, 1.23], "Zn93": [9.17, 6.95, 3.56], "Zn94": [4.89, 4.78, 6.7], "Zn95": [0.6, 2.69, 0.96], "Zn96": [7.25, 1.08, 6.02], "Zn97": [5.64, 4.38, 3.31], "Zn98": [5.23, 9.6, 5.56], "Zn99": [7.25, 6.86, -0.06], "Zn100": [0.74, 10.53, 1.01], "Zn101": [2.76, 0.31, 10.47], "Zn102": [5.98, 1.25, 2.86], "Zn103": [1.1, 6.97, 1.72], "Zn104": [6.34, 7.88, 3.04], "Zn105": [5.85, 10.46, 8.57], "O106": [7.04, 4.4, 2.08]}}, "gap_in_hse06_ev": 2.5, "gap_in_r2scan_ev": 1.29, "levels": [{"charges": "+1/0", "above_valence_edge_in_hse06_ev": 1.12, "below_conduction_edge_in_hse06_ev": 1.38, "above_valence_edge_in_r2scan_ev": 0.24}, {"charges": "0/−1", "above_valence_edge_in_hse06_ev": 2.2, "below_conduction_edge_in_hse06_ev": 0.29, "above_valence_edge_in_r2scan_ev": 0.95}, {"charges": "−1/−2", "above_valence_edge_in_hse06_ev": 1.35, "below_conduction_edge_in_hse06_ev": 1.15, "above_valence_edge_in_r2scan_ev": 0.58}, {"charges": "0/−2", "above_valence_edge_in_hse06_ev": 1.78, "below_conduction_edge_in_hse06_ev": 0.72, "above_valence_edge_in_r2scan_ev": 0.77}], "vertical_levels": [{"from_charge": "+1", "to_charge": "0", "above_valence_edge_in_hse06_ev": 2.75, "below_conduction_edge_in_hse06_ev": -0.25, "notes_on_hse06": ["Here it lies within the conduction band."]}, {"from_charge": "0", "to_charge": "+1", "above_valence_edge_in_hse06_ev": -0.12, "below_conduction_edge_in_hse06_ev": 2.62, "notes_on_hse06": ["Here it lies within the valence band."]}, {"from_charge": "−1", "to_charge": "−2", "above_valence_edge_in_hse06_ev": 2.84, "below_conduction_edge_in_hse06_ev": -0.35, "notes_on_hse06": ["Here it lies within the conduction band."]}, {"from_charge": "−2", "to_charge": "−1", "above_valence_edge_in_hse06_ev": 0.25, "below_conduction_edge_in_hse06_ev": 2.25}], "u_by_charge_in_hse06_ev": {"0": 1.09, "−1": -0.86}, "states_in_hse06": [{"charge": "+1", "unpaired_electrons": 1, "carriers": "on or beside the defect", "lowest_of_the_charges_tried_at_fermi_levels": "below 1.12 eV", "formation_energy_in_hse06_ev": 0.19, "formation_energy_in_r2scan_ev": 0.89, "correction_included_in_hse06_ev": 0.19, "bonds_of_the_added_O": "O at 1.30, Zn at 2.22, Zn at 2.26 Å", "O_atoms_that_moved_over_1.2_angstrom_and_may_have_moved_the_defect": 1, "new_bonds_between_anions": ["O29–O106 at 1.30 Å"], "atoms_with_most_spin": [{"atom": "O29", "spin": 0.47, "from_the_added_atom_angstrom": 1.3, "bonds": "O at 1.30, Zn at 2.07, Sn at 2.34 Å"}, {"atom": "O106", "spin": 0.46}], "unpaired_electrons_tried_in_either_method": [1, 3], "starts": {"HSE06": 2, "r²SCAN": 23}, "largest_force_ev_per_angstrom": 0.017, "relaxed_positions_of_atoms_that_moved_over_0.15_angstrom": {"O6": [8.16, 3.33, 0.95], "O7": [7.52, 3.75, 3.76], "O11": [5.84, 1.33, 4.81], "O12": [10.34, 9.56, 0.09], "O29": [6.82, 7.4, 4.78], "O37": [4.18, 3.53, 3.94], "O39": [7.66, 9.14, 2.25], "O49": [8.4, 6.8, 7.2], "O55": [10.69, 1.33, 1.89], "O57": [9.57, 8.1, 5.21], "O62": [7.92, 1.03, 2.76], "Sn66": [7.94, 8.55, 6.49], "Sn80": [8.89, 2.69, 2.79], "Zn85": [8.19, 4.51, 5.37], "Zn93": [9.35, 6.79, 3.52], "Zn97": [5.83, 4.44, 3.24], "Zn100": [0.68, 10.6, 1.15], "Zn104": [6.12, 8.05, 2.95], "O106": [7.31, 6.28, 4.34]}}, {"charge": "0", "unpaired_electrons": 0, "carriers": "on or beside the defect", "lowest_of_the_charges_tried_at_fermi_levels": "above 1.12 eV and below 1.78 eV", "formation_energy_in_hse06_ev": 1.31, "formation_energy_in_r2scan_ev": 1.13, "bonds_of_the_added_O": "O at 1.45, Zn at 2.03, Zn at 2.05 Å", "O_atoms_that_moved_over_1.2_angstrom_and_may_have_moved_the_defect": 1, "new_bonds_between_anions": ["O29–O106 at 1.45 Å"], "other_minima": [{"uncorrected_energy_over_this_in_hse06_ev": 0.23, "unpaired_electrons": 0}, {"uncorrected_energy_over_this_in_hse06_ev": 0.76, "unpaired_electrons": 0}, {"uncorrected_energy_over_this_in_hse06_ev": 1.38, "unpaired_electrons": 2}], "unpaired_electrons_tried_in_either_method": [0, 2], "starts": {"HSE06": 4, "r²SCAN": 25}, "largest_force_ev_per_angstrom": 0.038, "relaxed_positions_of_atoms_that_moved_over_0.15_angstrom": {"O7": [7.49, 3.72, 3.77], "O29": [6.74, 7.46, 4.91], "O37": [4.2, 3.53, 3.93], "O39": [7.7, 9.14, 2.25], "O48": [6.0, 8.77, 7.28], "O49": [8.42, 6.79, 7.2], "O57": [9.59, 8.12, 5.23], "O62": [7.93, 1.03, 2.75], "Sn66": [7.89, 8.49, 6.4], "Sn80": [8.88, 2.71, 2.81], "Zn85": [8.05, 4.74, 5.29], "Zn97": [5.83, 4.51, 3.31], "O106": [7.37, 6.36, 4.22]}}, {"charge": "−1", "unpaired_electrons": 1, "carriers": "on or beside the defect", "formation_energy_in_hse06_ev": 3.51, "formation_energy_in_r2scan_ev": 2.08, "correction_included_in_hse06_ev": 0.01, "bonds_of_the_added_O": "Zn at 1.90, Sn at 2.01, Sn at 2.05 Å", "O_atoms_that_moved_over_1.2_angstrom_and_may_have_moved_the_defect": 2, "atoms_with_most_spin": [{"atom": "O9", "spin": 0.66, "from_the_added_atom_angstrom": 2.6, "bonds": "Sn at 2.04, Sn at 2.20, Zn at 2.21 Å"}, {"atom": "O5", "spin": 0.3, "from_the_added_atom_angstrom": 4.1, "bonds": "Zn at 2.04, Sn at 2.09, Sn at 2.11 Å"}], "unpaired_electrons_tried_in_either_method": [1], "starts": {"HSE06": 2, "r²SCAN": 18}, "largest_force_ev_per_angstrom": 0.03, "relaxed_positions_of_atoms_that_moved_over_0.15_angstrom": {"O4": [5.8, 7.76, 1.03], "O6": [8.25, 2.97, 0.9], "O7": [7.49, 4.01, 3.72], "O9": [4.98, 5.19, -0.33], "O10": [11.01, 8.69, 2.45], "O12": [10.46, 9.45, -0.21], "O20": [10.24, 10.86, 4.35], "O29": [7.31, 7.04, 4.51], "O30": [10.13, 4.09, 2.28], "O34": [9.64, 6.58, 1.71], "O36": [5.46, 2.96, 1.78], "O39": [7.78, 9.07, 2.21], "O41": [3.68, 1.16, 3.16], "O43": [4.85, 2.53, 10.09], "O48": [5.98, 8.38, 7.01], "O49": [8.56, 6.68, 7.06], "O51": [5.38, 9.14, 9.76], "O54": [3.45, 7.38, 10.16], "O56": [1.86, 10.39, 3.69], "O57": [9.58, 8.31, 4.94], "O60": [2.46, 10.21, 0.84], "O62": [7.87, 1.03, 3.01], "Sn64": [6.45, 3.61, 0.08], "Sn75": [4.11, 6.64, 0.81], "Sn80": [8.77, 2.73, 2.89], "Zn85": [7.83, 5.17, 5.2], "Zn87": [1.63, 8.25, 10.04], "Zn89": [8.44, 10.25, 3.63], "Zn90": [10.33, 5.97, 6.52], "Zn91": [3.17, 3.59, 10.25], "Zn99": [7.18, 6.84, -0.21], "Zn100": [0.59, 10.25, 1.35], "Zn103": [0.83, 6.97, 1.73], "Zn104": [6.24, 7.76, 3.04], "Zn105": [5.79, 10.74, 8.91], "O106": [7.28, 5.3, 0.89]}}, {"charge": "−2", "unpaired_electrons": 0, "lowest_of_the_charges_tried_at_fermi_levels": "above 1.78 eV", "formation_energy_in_hse06_ev": 4.86, "formation_energy_in_r2scan_ev": 2.66, "correction_included_in_hse06_ev": 0.29, "bonds_of_the_added_O": "Zn at 1.89, Sn at 1.99, Sn at 2.08 Å", "O_atoms_that_moved_over_1.2_angstrom_and_may_have_moved_the_defect": 2, "unpaired_electrons_tried_in_either_method": [0], "starts": {"HSE06": 2, "r²SCAN": 12}, "largest_force_ev_per_angstrom": 0.024, "relaxed_positions_of_atoms_that_moved_over_0.15_angstrom": {"O2": [1.55, 5.85, 3.25], "O3": [7.26, 0.01, 10.66], "O4": [5.75, 7.76, 1.06], "O5": [2.99, 4.78, 1.1], "O6": [8.21, 3.0, 0.89], "O7": [7.48, 3.99, 3.74], "O9": [5.1, 5.22, -0.35], "O10": [11.0, 8.69, 2.46], "O12": [10.43, 9.45, -0.2], "O18": [9.91, 4.49, 7.84], "O20": [10.21, 10.85, 4.34], "O29": [7.31, 7.04, 4.5], "O30": [10.12, 4.07, 2.26], "O34": [9.69, 6.57, 1.72], "O36": [5.43, 2.99, 1.8], "O39": [7.77, 9.05, 2.21], "O41": [3.67, 1.16, 3.15], "O42": [1.86, 4.06, 8.92], "O43": [4.86, 2.51, 10.12], "O47": [6.49, 6.46, 8.94], "O48": [5.97, 8.39, 6.98], "O49": [8.58, 6.67, 7.0], "O54": [3.46, 7.35, 10.17], "O56": [1.85, 10.39, 3.69], "O57": [9.58, 8.31, 4.94], "O60": [2.44, 10.18, 0.82], "O62": [7.84, 1.04, 2.99], "Sn64": [6.41, 3.71, 0.09], "Sn66": [7.87, 8.32, 6.18], "Sn75": [4.1, 6.51, 0.8], "Sn80": [8.74, 2.73, 2.87], "Zn85": [7.84, 5.18, 5.2], "Zn89": [8.42, 10.26, 3.62], "Zn90": [10.36, 5.95, 6.51], "Zn91": [3.26, 3.73, 10.31], "Zn92": [9.35, 8.37, 1.09], "Zn99": [7.02, 6.8, -0.23], "Zn100": [0.56, 10.25, 1.36], "Zn101": [2.62, 0.36, 10.55], "Zn103": [0.86, 6.96, 1.73], "Zn104": [6.22, 7.71, 3.02], "Zn105": [5.76, 10.8, 8.98], "O106": [7.33, 5.36, 0.96]}}]}